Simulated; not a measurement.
{"formula": "KAgBiCl5", "space_group": "C2/c", "property": "Bader charges", "method": {"name": "r²SCAN+rVV10, with Bader's analysis of the density", "program": "our DFT code", "known_error": "In our tests on over 100 crystals, our DFT code's and VASP's mean charges of an element differed by 0.01 e in the median, and by about 0.3 e at most, in perchlorates, where our DFT code's match a calculation with all the electrons."}, "notes": ["A Bader charge is not an oxidation state: in a salt it's usually smaller, and in an alloy it also counts how the atoms share the space.", "Our own script averages the atoms' charges, and gives any maximum of the density on a bond between two like atoms of a non-metal or metalloid to those atoms.", "The values leave out spin–orbit coupling.", "The remaining notes are on the crystal's structure and ground state.", "r²SCAN+rVV10 puts Cu's and Ag's filled d levels too high, so such a compound's gap is typically 1 to 2 eV too narrow, and can close.", "With spin–orbit coupling a gap in r²SCAN+rVV10 is usually too narrow, so it needn't be nearer the real one than the gap without."], "structure": {"cell": {"a": 8.41, "b": 12.193, "c": 9.644, "beta": 107.45}, "sites": [["K", "4e", 0, 0.3692, 0.25], ["Ag", "4e", 0, 0.6707, 0.25], ["Bi", "4a", 0, 0, 0], ["Cl", "4e", 0, 0.1047, 0.25], ["Cl", "8f", 0.1339, 0.1916, 0.6177], ["Cl", "8f", 0.1817, 0.4341, 0.9706]], "relaxed_in": "r²SCAN+rVV10", "starting_structure": "a calculated one from the Alexandria database"}, "values": {"mean_charges_e": {"K": 0.88, "Ag": 0.6, "Bi": 1.76, "Cl": -0.65}, "mean_basin_volumes_Å3": {"K": 22.4, "Ag": 24.1, "Bi": 20.5, "Cl": 33.4}}, "ground_state": {"method": "r²SCAN+rVV10", "program": "our DFT code", "energy_above_hull_meV_per_atom": 54, "magnetic_order": "none"}, "run_times": {"this_property": ["Our DFT code, r²SCAN+rVV10 single point with Bader charges (16 atoms, 100 k-points): 21 s on 16 vCPUs (Intel Xeon)."]}}